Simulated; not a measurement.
{"formula": "CaCo2(PO4)2", "space_group": "P-1", "property": "effective masses", "method": {"name": "r²SCAN+U without spin–orbit coupling or phonons, as the bare bands' conductivity masses, averaged over each edge's carriers at 300 K", "program": "The DFT code and BoltzTraP2 26.3.1"}, "notes": ["A carrier's mass is the harmonic mean over directions.", "The distance to the next band is the least at one k-point, among the states within 0.1 eV of the edge.", "A density-of-states mass is that of one band with both spins which would hold as many carriers.", "The moments are held in their order, which a real crystal may have lost at 300 K. Another order, even of nearly the same energy, can halve or double a heavy mass.", "Values are capped at 50 mₑ. A heavier mass is only rough, and the interpolation's noise can make it far too light.", "These masses can depend strongly on the U, and with the same U two codes differed by a quarter in one of our tests. Real carriers in such a crystal may hop as small polarons, which are left out.", "Coordinates of k are in the reciprocal axes of the conventional cell.", "The remaining notes are on the crystal's structure and ground state.", "In our tests on oxides, the gap in r²SCAN with a U missed measured ones by 0.5 eV on average, and was about as often too wide as too narrow.", "r²SCAN+U can choose the wrong magnetic order, or give one to a crystal that really has none."], "caution": "Some of these results are doubtful; see the notes after them.", "structure": {"cell": {"a": 4.979, "b": 8.469, "c": 8.99, "alpha": 113.88, "beta": 102.62, "gamma": 94.56}, "sites": [["Ca", "2i", 0.2252, 0.2327, 0.0563], ["Co", "2i", 0.1582, 0.4203, 0.7153], ["Co", "2i", 0.3742, 0.1088, 0.4128], ["P", "2i", 0.1114, 0.7831, 0.696], ["P", "2i", 0.3149, 0.7059, 0.1772], ["O", "2i", 0.0073, 0.381, 0.2891], ["O", "2i", 0.0067, 0.3313, 0.8558], ["O", "2i", 0.0341, 0.9418, 0.8278], ["O", "2i", 0.0543, 0.2272, 0.4785], ["O", "2i", 0.3826, 0.7516, 0.0421], ["O", "2i", 0.4263, 0.7944, 0.71], ["O", "2i", 0.4353, 0.8667, 0.3549], ["O", "2i", 0.4345, 0.5499, 0.1948]], "relaxed_in": "r²SCAN+U (U = 2.3 eV on Co)", "starting_structure": "a guess, made by putting other elements into another crystal's structure, and relaxing or resizing it with learned potentials"}, "values": {"electron_mass_mₑ": "over 50", "electron_masses_by_direction_mₑ": {"at 13° from [1−10]": "over 50", "at 15° from [11−1]": "over 50", "at 9° from [111]": "over 50"}, "electron_density_of_states_mass_mₑ": 20, "effective_density_of_conduction_states_at_300_K_per_cm3": 2.3e+21, "conduction_bottom_at": "Γ", "distance_to_the_next_conduction_band_of_its_spin_eV": 0.07, "distance_to_the_conduction_bottom_of_the_other_spin_eV": 0.35, "hole_mass_mₑ": 27, "hole_masses_by_direction_mₑ": {"at 14° from [1−10]": 14, "at 5° from [111]": 38, "at 20° from [10−1]": "over 50"}, "hole_density_of_states_mass_mₑ": 13, "effective_density_of_valence_states_at_300_K_per_cm3": 1.2e+21, "valence_top_at": "near k = (0.13, −0.08, 0.2)", "distance_to_the_next_valence_band_of_its_spin_eV": 0.0, "distance_to_the_valence_top_of_the_other_spin_eV": 0.24}, "ground_state": {"method": "r²SCAN+U", "program": "dft", "energy_above_hull_meV_per_atom": 0, "magnetic_order": "ferrimagnetic"}, "notes_on_the_results": {"notes": ["Electrons, whose edge lies at Γ: 300 mₑ at 13° from [1−10], 710 at 15° from [11−1] and 960 at 9° from [111], with a harmonic mean of 520. Their density-of-states mass, that of one band with both spins which would hold as many carriers as all their valleys do, is 20.2 mₑ. At the edge's own wavevector, the next band of its spin lies 0.10 eV higher. Among the states within 0.1 eV of the edge, that vertical distance falls to about 0.07 eV. The other spin's edge lies about 0.35 eV higher.", "Holes, whose edge lies at a point near k = (0.13, −0.08, 0.2): 14.1 mₑ at 14° from [1−10], 37.6 at 5° from [111] and 64 at 20° from [10−1], with a harmonic mean of 26.5. Their density-of-states mass, that of one band with both spins which would hold as many carriers as all their valleys do, is 13.3 mₑ. At the edge's own wavevector, the next band of its spin lies 0.11 eV lower. Among the states within 0.1 eV of the edge, that vertical distance falls to zero. The other spin's edge lies about 0.24 eV lower.", "HSE06 puts the conduction bottom at zone-boundary point k = (0.5, 0, 0), so the electrons' masses may differ from these.", "HSE06 puts the valence top at zone-boundary point k = (0, 0, 0.5), so the holes' masses may differ from these.", "The remaining notes are on the crystal's structure and ground state.", "Its opposed Co moments are equal, as in an antiferromagnet, and it counts as ferrimagnetic only because no symmetry relates their sites."], "on_the_method": {"known_error": "We have no test on magnets or on bands as narrow as its electrons' and holes', whose masses depend strongly on the functional and the U, and whose real carriers often hop as small polarons."}}, "run_times": {"this_property": ["r²SCAN+U single point with band energies, 6 runs (26 atoms, 128 k-points, spin-polarised): from 33 s (bands at 2 k-points) to 1.9 min (bands at 313 k-points) on 16 vCPUs (AMD EPYC), summing to 7.2 min.", "BoltzTraP2, band interpolation and Boltzmann transport (26 atoms, 14 bands, 408 irreducible k-points): 15 s on 4 vCPUs (AMD EPYC).", "Together these used 1.9 vCPU-hours."]}}